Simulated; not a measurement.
{"series": "Reduction of Ti(IV) with 3 × L, at a net charge of −1, to Ti(III), with a proton for each electron", "what_changes": "the ligand L", "about": "These values are gathered from the members' own records, and the series may have further members that aren't given here. A pair of members is compared in the methods that have both. The methods disagree on it if two put it in opposite orders, each by more than any stated margin, and it's otherwise too close to tell if one is within that margin. Signs are counted likewise. A percentage is null where the mean size is within the margin. Agreement between methods doesn't show that they're right.", "quantities": [{"quantity": "standard potential against the hydrogen electrode, in V, with 12 outer waters", "methods_and_checks": ["Single points in def2-TZVPD and SMD water, with any CCSD(T) in a local approximation (DLPNO) and near its basis limit, on B3LYP-D4's structures and vibrations of the lowest forms that a learned potential proposed, at 25 °C. Any CCSD(T) has ωB97M-V's outer waters. All methods share their arrangements, which scatter by about 6 kJ/mol a solute, so small differences between members may be chance. Against 76 potentials that were measured, or follow from measured constants, ωB97M-V's values with 12 outer waters were 0.20 V off on average (34% of their mean size), with a mean error of +0.12. The other methods' average misses were: PBE0-D3(BJ) 0.19, r²SCAN-D4 0.31, CCSD(T) 0.08 (on 12). Between like-charged cases that differ only in the ion or the ligand, the 104 changes were off by 35% of their measured mean size, and 96% of the 83 of 0.2 V or more had the right sign. Within one oxidation state, the 46 changes were off by 14% of their measured mean size, and 100% of the 35 of 0.2 V or more had the right sign. The check of ωB97M-V, whose marks were 0.3 V, 50% and 85%, was passed."], "members": [{"member": "chloride", "note": "[TiOCl₃(H₂O)₂]⁻ + H⁺ + e⁻ ⇌ [TiCl₃(OH)(H₂O)₂]⁻.", "ωB97M-V": 0.35, "PBE0-D3(BJ)": 0.14, "r²SCAN-D4": -0.32}, {"member": "fluoride", "note": "[TiF₃(OH)₂]⁻ + H₂O + H⁺ + e⁻ ⇌ [TiF₃(OH)(H₂O)₂]⁻.", "ωB97M-V": 0.18, "PBE0-D3(BJ)": -0.08, "r²SCAN-D4": -0.56}], "agreement": {"margin": 0.05, "all methods": {"on_each_member's_sign": {"agree": 0, "disagree": 2}, "on_each_pair's_order": {"agree": 1, "disagree": 0}}, "PBE0-D3(BJ) against ωB97M-V": {"on_each_member's_sign": {"agree": 1, "disagree": 1}, "on_each_pair's_order": {"agree": 1, "disagree": 0}, "mean_difference": -0.235, "mean_absolute_difference_as_percent_of_the_mean_size": 88.7, "mean_absolute_difference_in_changes_between_members_as_percent_of_their_mean_size": 29.4}, "r²SCAN-D4 against ωB97M-V": {"on_each_member's_sign": {"agree": 0, "disagree": 2}, "on_each_pair's_order": {"agree": 1, "disagree": 0}, "mean_difference": -0.705, "mean_absolute_difference_as_percent_of_the_mean_size": 266.0, "mean_absolute_difference_in_changes_between_members_as_percent_of_their_mean_size": 41.2}}}, {"quantity": "standard potential against the hydrogen electrode, in V, with no outer waters", "methods_and_checks": ["Single points in def2-TZVPD and SMD water, with any CCSD(T) in a local approximation (DLPNO) and near its basis limit, on B3LYP-D4's structures and vibrations of the lowest forms that a learned potential proposed, at 25 °C. Each species' form was chosen by ωB97M-V, allowing for outer waters, and so needn't be its lowest without them, or in another method. Against 76 potentials that were measured, or follow from measured constants, ωB97M-V's values with no outer waters were 0.47 V off on average (83% of their mean size), with a mean error of +0.43. The other methods' average misses were: PBE0-D3(BJ) 0.36, r²SCAN-D4 0.27, LC-ωPBE-D3(BJ) 0.44, CCSD(T) 0.29 (on 12). Between like-charged cases that differ only in the ion or the ligand, the 104 changes were off by 29% of their measured mean size, and 99% of the 83 of 0.2 V or more had the right sign. Within one oxidation state, the 46 changes were off by 18% of their measured mean size, and 100% of the 35 of 0.2 V or more had the right sign. The check of ωB97M-V, whose marks were 0.3 V, 50% and 85%, was missed."], "members": [{"member": "chloride", "note": "[TiOCl₃(H₂O)₂]⁻ + H⁺ + e⁻ ⇌ [TiCl₃(OH)(H₂O)₂]⁻.", "ωB97M-V": 0.14, "PBE0-D3(BJ)": -0.03, "r²SCAN-D4": -0.49, "LC-ωPBE-D3(BJ)": 0.17}, {"member": "fluoride", "note": "[TiF₃(OH)₂]⁻ + H₂O + H⁺ + e⁻ ⇌ [TiF₃(OH)(H₂O)₂]⁻.", "ωB97M-V": -0.38, "PBE0-D3(BJ)": -0.61, "r²SCAN-D4": -1.07, "LC-ωPBE-D3(BJ)": -0.35}], "agreement": {"margin": 0.05, "all methods": {"on_each_member's_sign": {"agree": 1, "disagree": 1}, "on_each_pair's_order": {"agree": 1, "disagree": 0}}, "PBE0-D3(BJ) against ωB97M-V": {"on_each_member's_sign": {"agree": 1, "disagree": 0, "too_close_to_tell": 1}, "on_each_pair's_order": {"agree": 1, "disagree": 0}, "mean_difference": -0.2, "mean_absolute_difference_as_percent_of_the_mean_size": 76.9, "mean_absolute_difference_in_changes_between_members_as_percent_of_their_mean_size": 11.5}, "r²SCAN-D4 against ωB97M-V": {"on_each_member's_sign": {"agree": 1, "disagree": 1}, "on_each_pair's_order": {"agree": 1, "disagree": 0}, "mean_difference": -0.66, "mean_absolute_difference_as_percent_of_the_mean_size": 253.8, "mean_absolute_difference_in_changes_between_members_as_percent_of_their_mean_size": 11.5}, "LC-ωPBE-D3(BJ) against ωB97M-V": {"on_each_member's_sign": {"agree": 2, "disagree": 0}, "on_each_pair's_order": {"agree": 1, "disagree": 0}, "mean_difference": 0.03, "mean_absolute_difference_as_percent_of_the_mean_size": 11.5, "mean_absolute_difference_in_changes_between_members_as_percent_of_their_mean_size": 0.0}}}]}